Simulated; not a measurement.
{"formula": "Al2.5Ir1.5C3", "space_group": "R-3m", "property": "random alloy", "of": {"alloy": "(Al1-xIrx)4C3", "x": 0.375}, "method": {"name": "r²SCAN on a special quasirandom cell of 56 atoms, at 0 K and without the entropy of mixing", "program": "The DFT code, and icet 4.0 for the arrangement", "known_error": "We have no test on such alloys, and in our tests on eight alloys of two metals, the mixing energy missed the measured or fitted one by 17 meV per atom on average, and by 48 in Cu–Au."}, "notes": ["The distances are means over each shared site's 3 or 4 nearest atoms in the structure that is given, and leave out any bond that the cell has formed since.", "Ir is spread evenly over 2 kinds of site, though real atoms may prefer one.", "The formation energy is relative to fcc Ir, fcc Al and graphite."], "caution": "Some of these results are doubtful; see the notes after them.", "structure": {"cell": {"a": 3.371, "c": 25.662}, "sites": [[{"Al": 0.625, "Ir": 0.375}, "6c", 0, 0, 0.1288], [{"Al": 0.625, "Ir": 0.375}, "6c", 0, 0, 0.2969], ["C", "3a", 0, 0, 0], ["C", "6c", 0, 0, 0.219]], "relaxed_in": "r²SCAN", "starting_structure": "one between the relaxed Al4C3 and Ir4C3, both begun in the structure of Al4C3, which is a measured one from the Crystallography Open Database"}, "values": {"mixing_energy_meV_per_atom": 141.9, "interaction_parameter_eV_per_shared_site": 1.059, "formation_energy_eV_per_atom": 0.294, "net_spin_moment_μB_per_atom": 0.0, "density_g_per_cm3": 7.74, "volume_Å3_per_atom": 12.01, "volume_above_vegards_law_percent": 1.7, "mean_lengths_of_the_given_structures_bonds_Å": {"Al–C": 2.06, "Ir–C": 2.16}}, "ground_state": {"method": "r²SCAN", "program": "dft", "energy_above_hull_meV_per_atom": 820}, "notes_on_the_results": {"notes": ["The cell didn't keep the structure that is given, since its atoms lie 0.32 Å (rms) from their sites, so its values are those of a distorted form.", "The cell has no gap in r²SCAN, so HSE06 wasn't run.", "Ir4C3 keeps this space group, but differs much from Al4C3 in its atoms' places or its cell's shape, and the mixing energy and Vegard's law are taken from that form.", "By a learned potential, Ir4C3 would distort in this structure and gain 155 meV per atom. Its energy and volume leave that out, while the alloy's cell was free to distort, so the mixing energy may be too low, and the departure from Vegard's law may be the distortion's.", "Among measured and predicted phases the hull is of IrAl2 (Cmcm), C and IrAl (Pm-3m), and lies 678 meV per atom below those end members.", "The mixing energy takes the end members on the cell's own k-points, and would be 141.8 meV per atom with them on their usual meshes. In our tests on small cells of metals, the k-points left errors of up to 4 meV per atom in the mixing energy.", "Neither end member was found to have moments, and the cell was started with parallel spins on Ir. Another cell, which was started without spin, gave a mixing energy of 141.9 meV per atom, at x = 0.375. No other start was tried, so a lower state may exist.", "The cell ended with next to no moment.", "The structure is the supercell's average, in Al4C3's symmetry, and the atoms lie up to 0.79 Å from its sites. A learned potential took the relaxation's first steps, and DFT finished it."]}, "run_times": {"this_property": ["r²SCAN single point, 2 runs (7 atoms): 3 s (121 k-points, spin-polarised) and 3 s (578 k-points) on 4 vCPUs (AMD EPYC).", "r²SCAN relaxation (7 atoms, 121 k-points, 5 steps): 3 s on 4 vCPUs (AMD EPYC).", "r²SCAN single point with band energies, 2 runs (7 atoms, 121 k-points): 3 s (bands at 95 k-points) and 9 s (bands at 22 k-points) on 4 vCPUs.", "The learned potential PET-MAD, first guess at the structure, which DFT may not use (7 atoms): 15 s on 4 vCPUs (AMD EPYC).", "r²SCAN single point, 12 runs: from 6 s (7 atoms, 121 k-points, spin-polarised) to 39 s (7 atoms, 1,200 k-points) on 4 vCPUs (AMD EPYC), summing to 2.5 min.", "r²SCAN single point, 4 runs: from 11 s (14 atoms, 216 k-points, spin-polarised, light settings) to 87 s (56 atoms, 150 k-points) on 16 vCPUs (AMD EPYC), summing to 3.3 min.", "r²SCAN relaxation, 3 runs (7 atoms): from 6 s (196 k-points, 3 steps) to 15 s (432 k-points, 6 steps) on 4 vCPUs (AMD EPYC), summing to 35 s.", "r²SCAN relaxation, 4 runs: from 10 s (7 atoms, 1,024 k-points, 4 steps) to 3.8 min (56 atoms, 64 k-points, spin-polarised, 7 steps) on 16 vCPUs (AMD EPYC), summing to 8.5 min.", "r²SCAN single point with band energies (7 atoms, 675 k-points, bands at 276 k-points): 17 s on 4 vCPUs (AMD EPYC).", "The learned potential PET-OMat, relaxations of the shaken end members, with the choice of their supercell (56 atoms): 3.0 min on 4 vCPUs (AMD EPYC).", "icet and the learned potential PET-OMat, search for a special quasirandom structure, and its relaxation to start DFT from (56 atoms): 40 s on 4 vCPUs (Intel Xeon).", "r²SCAN relaxation, unconverged, 11 runs (56 atoms, 64 k-points, 6 steps): from 2.1 min to 5.4 min (spin-polarised) on 16 vCPUs (AMD EPYC), summing to 39 min.", "Together these used 14 vCPU-hours.", "Its runs, timed or not, include those on its pure end members."]}}